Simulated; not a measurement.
{"formula": "HfZrPd2", "space_group": "P4/mmm", "property": "Bader charges", "method": {"name": "r²SCAN, with Bader's analysis of the density", "program": "our DFT code", "known_error": "In our tests on over 100 crystals, our DFT code's and VASP's mean charges of an element differed by 0.01 e in the median, and by about 0.3 e at most, in perchlorates, where our DFT code's match a calculation with all the electrons."}, "notes": ["A Bader charge is not an oxidation state: in a salt it's usually smaller, and in an alloy it also counts how the atoms share the space.", "Our own script averages the atoms' charges, and gives any maximum of the density on a bond between two like atoms of a non-metal or metalloid to those atoms.", "Electrons between the atoms, as in an electride, count as an atom's unless the density has a maximum there.", "The values leave out spin–orbit coupling."], "caution": "The crystal's structure or ground state is in some doubt; see the notes after the results.", "values": {"mean_charges_e": {"Hf": 1.56, "Zr": 1.56, "Pd": -1.56}, "mean_basin_volumes_Å3": {"Hf": 14.6, "Zr": 14.3, "Pd": 22.3}}, "structure": {"cell": {"a": 4.716, "c": 3.302}, "sites": [["Hf", "1a", 0, 0, 0], ["Zr", "1c", 0.5, 0.5, 0], ["Pd", "2e", 0, 0.5, 0.5]], "relaxed_in": "r²SCAN", "starting_structure": "a calculated one from the Alexandria database"}, "ground_state": {"method": "r²SCAN", "program": "our DFT code", "energy_above_hull_meV_per_atom": 97, "magnetic_order": "none"}, "notes_on_the_results": {"notes": ["The remaining notes are on the crystal's structure and ground state.", "Another structure of this formula, one from OQMD in space group Amm2, lies 96 meV per atom below the crystal."]}, "run_times": {"this_property": ["Our DFT code, r²SCAN single point with Bader charges (4 atoms, 2,800 k-points): 30 s on 4 vCPUs (Intel Xeon)."]}}